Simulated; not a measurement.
{"formula": "In8GaBi2", "space_group": "Immm", "property": "plasma frequency and Fermi velocity", "method": {"name": "r²SCAN", "program": "The DFT code and BoltzTraP2 26.3.1", "known_error": "In our tests on 28 metals, its plasma frequencies missed the measured ones by 13% in the median and were mostly too high, most of all in the magnets Fe and FeSn, at 1.7 and 2.6 times the measured."}, "notes": ["BoltzTraP2 interpolated the bands from 2349 irreducible k-points. The sums over the Fermi surface are at 300 K, without spin–orbit coupling. The plasma frequency is Drude's, unscreened. All electrons are taken to have one mean free path λ, which isn't calculated. Correlations that make electrons heavier are left out."], "structure": {"cell": {"a": 4.404, "b": 8.238, "c": 16.773}, "sites": [["In", "4g", 0, 0.3151, 0], ["In", "4i", 0, 0, 0.1193], ["In", "8l", 0, 0.2007, 0.3644], ["Ga", "2b", 0, 0.5, 0.5], ["Bi", "4j", 0.5, 0, 0.2584]], "relaxed_in": "r²SCAN", "starting_structure": "a calculated one from the Alexandria database"}, "values": {"plasma_frequency_eV": 5.42, "rms_fermi_velocity_1e5_m_per_s": 8.83, "resistivity_times_mean_free_path_1e-16_ohm_m2": 15.8, "lowest_plasma_frequency_eV": 5.27, "highest_plasma_frequency_eV": 5.58, "resistivity_times_mean_free_path_along_best_axis_1e-16_ohm_m2": 14.8, "resistivity_times_mean_free_path_along_worst_axis_1e-16_ohm_m2": 17.0}, "ground_state": {"method": "r²SCAN", "program": "dft", "energy_above_hull_meV_per_atom": 74, "magnetic_order": "none"}, "notes_on_the_results": {"notes": ["The plasma frequency is 5.58 eV along a, 5.41 along c and 5.27 along b, with a root mean square of 5.42. On their own k-mesh, these sums have 0.40 states per eV and atom at the Fermi level.", "The resistivity times λ is 14.8 × 10⁻¹⁶ Ω m² along a, 15.8 along c and 17.0 along b, with a harmonic mean of 15.8."]}, "run_times": {"this_property": ["r²SCAN single point with band energies, 10 runs (11 atoms, 135 k-points): from 10 s (bands at 60 k-points) to 56 s (bands at 1,175 k-points) on 16 vCPUs (AMD EPYC), summing to 4.5 min.", "BoltzTraP2, band interpolation and Boltzmann transport, 5 runs (11 atoms): from 11 s (8 bands, 60 irreducible k-points) to 52 s (10 bands, 2,349 irreducible k-points) on 4 vCPUs (AMD EPYC), summing to 1.9 min.", "Together these used 79 vCPU-minutes."]}}